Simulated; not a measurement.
{"formula": "MnNbS4", "space_group": "C2/m", "property": "relaxed structure and formation energy", "method": {"name": "r²SCAN+rVV10", "program": "dft", "known_error": "On layered crystals in our tests, it missed measured formation enthalpies by 0.08 eV per atom and volumes by 1.9% on average. Its competing phases and elements may have used any of our builds. Put on one zero, their energies agreed within 0.13 meV per atom in nine of ten, but about one magnetic run in fifty ended in another state."}, "notes": ["A learned potential took the relaxation's first steps, and DFT finished it. No distortion of lower symmetry was looked for, except any that an order of spins or orbitals brings, so the crystal may be unstable against one.", "The hull is built from a list of measured and predicted phases of these elements, in the same method. Most of those were relaxed by a learned potential and then loosely by DFT, which in a few left the potential's cell as it was.", "In our tests the cohesive energies of 22 transition metals missed by 0.4 eV per atom on average, and a compound carries its elements' errors in proportion.", "The states at the Fermi level are averaged over about 0.1 eV.", "A label such as S1 counts that element's sites, in the structure's order.", "The formation energy is relative to antiferromagnetic δ-Mn (lower in r²SCAN+rVV10 than its usual form), bcc Nb and orthorhombic S₈.", "Our list of phases has no other structure of this formula, so none was compared.", "Without a U, r²SCAN+rVV10 can turn an insulating sulfide or selenide with moments into a metal, as r²SCAN did GaV₄S₈ in our tests, though most such metals had no gap in HSE06 either.", "r²SCAN+rVV10 can give a metal moments that are too large, or that the real one lacks, and can choose the wrong order."], "structure": {"cell": {"a": 12.9, "b": 3.441, "c": 5.93, "beta": 117.79}, "sites": [["Mn", "2a", 0, 0, 0], ["Nb", "2d", 0, 0.5, 0.5], ["S", "4i", 0.1246, 0, 0.4469], ["S", "4i", 0.3782, 0, 0.041]], "relaxed_in": "r²SCAN+rVV10", "before_relaxation": {"source": "a calculated one from the Alexandria database", "space_group": "C2/m", "cell": {"a": 14.232, "b": 3.351, "c": 5.689, "beta": 112.23}, "sites": [["Mn", "2a", 0, 0, 0], ["Nb", "2d", 0, 0.5, 0.5], ["S", "4i", 0.1145, 0, 0.4279], ["S", "4i", 0.392, 0, 0.0447]]}}, "values": {"formation_energy_eV_per_atom": -0.954, "energy_above_hull_meV_per_atom": 74, "cohesive_energy_eV_per_atom": 4.71, "band_gap_eV": 0.0, "states_at_fermi_level_per_eV_per_atom": 0.32, "unenhanced_sommerfeld_coefficient_mJ_per_K2_per_mol_of_atoms": 0.76, "density_g_per_cm3": 3.94, "volume_Å3_per_atom": 19.4, "magnetic_order": "ferromagnetic", "kind_of_order_is_decided_in_this_method": true, "net_moment_μB_per_formula_unit": 3.79, "dimensions_of_bonding": 2, "is_polar": false, "nearest_neighbours_Å": {"Mn–S": 2.37, "Nb–S": 2.43}, "neighbours": {"Mn": "6 S (2 at 2.37 and 4 at 2.42 Å) [MnS₆ octahedron]", "Nb": "6 S (2 at 2.43 and 4 at 2.47 Å) [NbS₆ octahedron]", "S1": "1 Mn at 2.37 Å and 2 Nb at 2.47 Å", "S2": "2 Mn at 2.42 Å and 1 Nb at 2.43 Å"}, "shortest_distances_of_other_pairs_Å": {"Mn–Nb": 3.43, "Mn–Mn": 3.44, "Nb–Nb": 3.44}, "lowest_mixture_of_other_formulas": [{"formula": "MnS2", "space_group": "P-3m1", "share_of_atoms": 0.417, "formation_energy_eV_per_atom": -0.8, "structure_is_by_analogy": true}, {"formula": "MnNb4S8", "space_group": "P6_3/mmc", "share_of_atoms": 0.361, "formation_energy_eV_per_atom": -1.325, "structure_is_from": "the Materials Project"}, {"formula": "NbS3", "space_group": "P2_1/m", "share_of_atoms": 0.222, "formation_energy_eV_per_atom": -0.973, "structure_is_from": "the Materials Project"}], "energy_above_that_mixture_meV_per_atom": 74}, "notes_on_the_results": {"notes": ["Through its 6 S, Mn shares edges with 2 Mn and 4 Nb. Through its 6 S, Nb shares edges with 4 Mn and 2 Nb.", "The strongest bonds, judged by their lengths, form layers, and the shortest contact between those is S–S at 3.45 Å."]}, "run_times": {"relaxation_and_ground_state": ["The learned potential PET-OMat, first guess at the structure, which DFT may not use (6 atoms): 10 s on 4 vCPUs (Intel Xeon).", "r²SCAN+rVV10 single point (6 atoms, 80 k-points, spin-polarised): 18 s on 4 vCPUs (Intel Xeon).", "r²SCAN+rVV10 single point, 16 runs (spin-polarised, light settings): from 5 s (6 atoms, 288 k-points) to 21 s (24 atoms, 90 k-points) on 16 vCPUs, summing to 2.5 min.", "r²SCAN+rVV10 relaxation, 10 runs (spin-polarised): from 14 s (6 atoms, 384 k-points, 6 steps) to 64 s (6 atoms, 784 k-points, 6 steps) on 16 vCPUs, summing to 4.5 min.", "r²SCAN+rVV10 single point with band energies (6 atoms, 784 k-points, bands at 483 k-points, spin-polarised): 22 s on 16 vCPUs (Intel Xeon).", "Together these used 2.0 vCPU-hours."]}}